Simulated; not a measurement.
{"formula": "ScZr2TiCo2", "space_group": "Ibam", "property": "orbital make-up of the electronic states", "method": {"name": "r²SCAN, with Löwdin's projections of the states", "program": "our DFT code", "known_error": "In our tests on 61 crystals, our DFT code and VASP agreed within 0.05 eV on a centre and 1 point on a share nine times in ten, but another choice of orbitals often changes a share by 10 to 60% of itself, and typically moves a centre by 0.1 eV, or by 0.3 for an early metal's d and 0.7 for a metal's p."}, "notes": ["Our DFT code projects the states on free atoms' orbitals, made orthogonal by Löwdin's method, and our own script averages over energy, so counts and shares are approximate.", "A shell's centre is the mean energy of the middle 80% of its filled states, over all its element's atoms, and its marks are the means around their 10% and 90% points. Its count includes its share of the bonds, so a formally empty shell has one too.", "Energies are from the Fermi level, and states are counted down to −12 eV, or −17 for Sc 3d, Zr 4d and Ti 3d. A shell may have gaps between its marks, so its centre is a mean and needn't be a level. Weight in a distant band can pull a mark far out, and the centre too.", "Densities of states are of both spins, and are converged to about 5%, except beside narrow peaks and in dips. Those at the Fermi level are averaged over about 0.1 eV, so beside a steep edge they take in its tail.", "The rest of the states lies in shells that aren't named, such as most elements' outer s, or in no orbital, as between the atoms. Most metals' empty p shells aren't projected on, so their neighbours' counts and shares take in part of that weight.", "The d shell of Sc is wide enough to take in part of the neighbours' states, so its weight in the filled states and at the Fermi level can be too high.", "The remaining notes are on the crystal's structure and ground state.", "r²SCAN puts the magnetic metals Cr, Fe and Co too low in energy beside many of their compounds, so one that has been made can seem unstable, most of all where that element is among its competing phases."], "structure": {"cell": {"a": 5.937, "b": 12.103, "c": 5.91}, "sites": [["Sc", "4a", 0, 0, 0.25], ["Zr", "8j", 0.2255, 0.3102, 0], ["Ti", "4b", 0.5, 0, 0.25], ["Co", "8j", 0.2261, 0.6172, 0]], "relaxed_in": "r²SCAN", "starting_structure": "a calculated one from the Alexandria database"}, "values": {"filled_shells": {"Sc 3d": {"electrons_per_atom": 2.0, "centre_eV": -1.56, "lower_mark_eV": -3.1, "upper_mark_eV": -0.3}, "Zr 4d": {"electrons_per_atom": 3.2, "centre_eV": -1.68, "lower_mark_eV": -3.1, "upper_mark_eV": -0.3}, "Ti 3d": {"electrons_per_atom": 2.9, "centre_eV": -1.71, "lower_mark_eV": -3.0, "upper_mark_eV": -0.3}, "Co 3d": {"electrons_per_atom": 7.9, "centre_eV": -1.8, "lower_mark_eV": -2.6, "upper_mark_eV": -0.9}}, "states_at_the_fermi_level_per_eV_per_atom": 0.92, "mean_states_per_eV_per_atom_in_ranges_from_the_fermi_level": {"−1.5 to 0 eV": 1.14, "−0.3 to 0 eV": 1.14, "0 to 0.3 eV": 0.83, "0 to 1.5 eV": 0.83}, "shares_at_the_fermi_level_percent": {"Zr 4d": 35, "Co 3d": 21, "Ti 3d": 14, "Sc 3d": 10, "the rest": 20}, "states_at_the_fermi_level_per_eV_per_atom_of_its_element": {"Sc 3d": 0.57, "Zr 4d": 0.96, "Ti 3d": 0.76, "Co 3d": 0.58}}, "ground_state": {"method": "r²SCAN", "program": "our DFT code", "energy_above_hull_meV_per_atom": 157, "magnetic_order": "none"}, "notes_on_the_results": {"notes": ["Within 1.5 eV of the Fermi level the density of states, per eV and atom and averaged over about 0.1 eV, is highest (2.45) at the lower end of that range. Within 1.5 eV of the Fermi level it is lowest (0.23) at +0.80 eV."]}, "run_times": {"this_property": ["Our DFT code, r²SCAN single point with density of states (12 atoms, 7×7×7 k-mesh, 13×13×13 k-mesh for the density of states): 34 s on 16 vCPUs (AMD EPYC)."]}}